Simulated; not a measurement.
{"formula": "Ca3YAg4", "space_group": "P4/mmm", "property": "relaxed structure and formation energy", "method": {"name": "r²SCAN", "program": "dft", "known_error": "On alloys and other crystals with few anions or none in our tests, it missed measured formation enthalpies by 0.05 eV per atom and volumes by 1.5% on average. Its competing phases and elements may have used one too. Put on one zero, their energies agreed within 0.13 meV per atom in nine of ten, but about one magnetic run in fifty ended in another state."}, "notes": ["A learned potential took the relaxation's first steps, and DFT finished it. No distortion of lower symmetry was looked for, except any that an order of spins or orbitals brings, so the crystal may be unstable against one.", "The hull is built from a list of measured and predicted phases of these elements, in the same method. Most of those were relaxed by a learned potential and then loosely by DFT, which in a few left the potential's cell as it was.", "In our tests the cohesive energies of 22 transition metals missed by 0.4 eV per atom on average, and a compound carries its elements' errors in proportion.", "The states at the Fermi level are averaged over about 0.1 eV.", "A label such as Ca1 counts that element's sites, in the structure's order.", "Our list of phases has no other structure of this formula, so none was compared."], "values": {"formation_energy_eV_per_atom": -0.288, "energy_above_hull_meV_per_atom": 23, "cohesive_energy_eV_per_atom": 3.02, "band_gap_eV": 0.0, "states_at_fermi_level_per_eV_per_atom": 0.81, "unenhanced_sommerfeld_coefficient_mJ_per_K2_per_mol_of_atoms": 1.92, "density_g_per_cm3": 5.37, "volume_Å3_per_atom": 24.75, "magnetic_order": "none", "dimensions_of_bonding": 3, "is_polar": false, "nearest_neighbours_Å": {"Y–Ag": 3.09, "Ca–Ag": 3.18}, "neighbours": {"Ca1": "8 Ag at 3.18 Å and 6 Ca (4 at 3.67 and 2 at 3.70 Å)", "Ca2": "8 Ag (4 at 3.20 and 4 at 3.25 Å), 1 Y at 3.64 Å and 5 Ca (4 at 3.67 and 1 at 3.70 Å)", "Y": "8 Ag at 3.09 Å, 2 Ca at 3.64 Å and 4 Y at 3.67 Å", "Ag1": "8 Ca (4 at 3.18 and 4 at 3.20 Å) and 5 Ag at 3.67 Å", "Ag2": "4 Y at 3.09 Å, 4 Ca at 3.25 Å and 5 Ag (1 at 3.36 and 4 at 3.67 Å)"}, "lowest_mixture_of_other_formulas": [{"formula": "CaAg", "space_group": "Pnma", "share_of_atoms": 0.75, "formation_energy_eV_per_atom": -0.308, "structure_is_by_analogy": true}, {"formula": "YAg", "space_group": "Pm-3m", "share_of_atoms": 0.25, "formation_energy_eV_per_atom": -0.323, "structure_is_from": "the Materials Project"}], "energy_above_that_mixture_meV_per_atom": 23}, "structure": {"cell": {"a": 3.672, "c": 14.682}, "sites": [["Ca", "1a", 0, 0, 0], ["Ca", "2g", 0, 0, 0.252], ["Y", "1b", 0, 0, 0.5], ["Ag", "2h", 0.5, 0.5, 0.1248], ["Ag", "2h", 0.5, 0.5, 0.3856]], "relaxed_in": "r²SCAN", "before_relaxation": {"source": "a calculated one from the Alexandria database", "space_group": "P4/mmm", "cell": {"a": 3.697, "c": 14.805}, "sites": [["Ca", "1a", 0, 0, 0], ["Ca", "2g", 0, 0, 0.2526], ["Y", "1b", 0, 0, 0.5], ["Ag", "2h", 0.5, 0.5, 0.1253], ["Ag", "2h", 0.5, 0.5, 0.3849]]}}, "notes_on_the_results": {"notes": ["The formation energy is relative to fcc Ca, hcp Y (ferromagnetic in r²SCAN, unlike the real metal; the moments lower it by about 40 meV per atom) and fcc Ag.", "The CaAg in the mixture lies 2 meV per atom below a measured form, which is in space group Cmcm (COD 1509163).", "The relaxed crystal is itself among the listed phases, one from Alexandria.", "No lower state came from starting with parallel or opposed spins."]}, "run_times": {"relaxation_and_ground_state": ["The learned potential PET-MAD, first guess at the structure, which DFT may not use (8 atoms): 11 s on 4 vCPUs (AMD EPYC).", "r²SCAN single point, 12 runs: from 10 s (8 atoms, 200 k-points, light settings) to 40 s (16 atoms, 98 k-points, spin-polarised, light settings) on 4 vCPUs (AMD EPYC), summing to 4.3 min.", "r²SCAN single point (16 atoms, 128 k-points, spin-polarised, light settings): 27 s on 16 vCPUs (AMD EPYC).", "r²SCAN relaxation (8 atoms, 196 k-points, 4 steps): 17 s on 4 vCPUs (AMD EPYC).", "r²SCAN relaxation (8 atoms, 484 k-points, 4 steps): 8 s on 16 vCPUs (AMD EPYC).", "r²SCAN single point with band energies (8 atoms, 256 k-points, bands at 123 k-points): 12 s on 16 vCPUs (AMD EPYC).", "Together these used 32 vCPU-minutes."]}}